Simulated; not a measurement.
{"formula": "LaCoSiN", "space_group": "P4/nmm", "property": "magnetic ground state among collinear orders", "method": {"name": "r²SCAN", "program": "dft", "known_error": "On metals of V to Ni other than oxides and halides in our tests, it told rightly whether a magnet has a net moment or is an antiferromagnet in 82 of 96, made strong magnets' net moments 14% too large on average, and gave moments to 13 of 22 that have no magnetic order. Its competing phases and elements may have used any of our builds. Put on one zero, their energies agreed within 0.13 meV per atom in nine of ten, but about one magnetic run in fifty ended in another state."}, "structure": {"origin_choice": 2, "cell": {"a": 3.829, "c": 8.21}, "sites": [["La", "2c", 0.25, 0.25, 0.3356], ["Co", "2a", 0.75, 0.25, 0], ["Si", "2c", 0.25, 0.25, 0.8566], ["N", "2c", 0.25, 0.25, 0.6399]], "relaxed_in": "r²SCAN", "starting_structure": "a calculated one from the Alexandria database"}, "values": {"magnetic_order": "none", "kind_of_order_is_decided_in_this_method": true, "net_moment_μB_per_formula_unit": 0.0}, "ground_state": {"method": "r²SCAN", "program": "dft", "energy_above_hull_meV_per_atom": 0}, "notes_on_the_results": {"notes": ["No lower state came from starting with parallel or opposed spins."]}}